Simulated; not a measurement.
{"formula": "Cu2In2TeS3", "space_group": "C2", "property": "point defect", "of": {"defect": "Te on S's site", "site": ["S", "4c", 0.2498, 0.7282, 0.7255]}, "method": {"name": "HSE06 supercell at one k-point, with the atoms held where r²SCAN left them after a search in PBEsol, and corrected for its size", "program": "VASP 6.6.1, with our DFT code for the band gap and the permittivities, and pydefect 0.10.1 for the correction"}, "notes": ["An electron that might trap itself beside it wasn't sought. Only the nearest neighbours are listed, so longer bonds may be left out.", "The remaining notes are on the crystal's structure and ground state.", "r²SCAN puts Cu's and Ag's filled d levels too high, so such a compound's gap is typically 0.6 to 1.1 eV too narrow, and can close."], "caution": "Some of these results are doubtful; see the notes after them.", "structure": {"cell": {"a": 12.778, "b": 5.715, "c": 5.678, "beta": 116.22}, "sites": [["Cu", "4c", 0.1382, 0, 0.415], ["In", "4c", 0.1297, 0.4597, 0.8648], ["Te", "2a", 0, 0.7695, 0], ["S", "2b", 0, 0.1974, 0.5], ["S", "4c", 0.2498, 0.7282, 0.7255]], "relaxed_in": "r²SCAN", "starting_structure": "a calculated one from the Open Quantum Materials Database"}, "values": {"host_band_gap_eV": 1.04, "stable_charges": [0], "transition_levels": []}, "ground_state": {"method": "r²SCAN", "program": "our DFT code", "energy_above_hull_meV_per_atom": 29, "magnetic_order": "none"}, "notes_on_the_results": {"notes": ["Charges from +2 to −2 were calculated, in a supercell of 48 atoms whose images lie 10.7 Å apart. There, at one mean-value k-point, away from Γ, VASP relaxed 16 defect structures with PBEsol, and then, with r²SCAN, the best at each charge that the defect held. A relaxation stops, often at its first step in the second functional, once it is predicted to gain under 4 meV more in the first or 8 meV in the second, and that gain is counted. One that runs out of steps may have up to 50 meV left. The size correction (after Kumagai and Oba) uses a static permittivity of 11.4 to 12.5 by axis, from our DFT code's perturbation theory with r²SCAN. That functional gives this crystal a direct gap of only 0.34 eV, so the permittivity is a rough one, from a coarse k-mesh that avoids the points of high symmetry. Of two sites it is on the one that is lowest at a charge of 0, by 0.15 eV in PBEsol. Its other charges were started only there, and on another site its levels may differ.", "VASP then ran HSE06 on one of the defect's structures and on the perfect cell, with the atoms held. Those are the states that were stable in r²SCAN or might become so, and the hybrid hasn't tested any other charge. The valence-band top is the perfect cell's highest level, moved by r²SCAN's step from its k-point to the true top, and the gap of 1.0 eV is HSE06's by our DFT code. These values leave out spin–orbit coupling, which narrows the ground state's gap by 0.02 eV.", "The defect is neutral at every Fermi level, with no level found in the gap. No positive state was found to be stable in the gap. No negative state was found to be stable in the gap.", "Counting from the valence-band top, the study from r²SCAN's energies, in the same gap, has no level in the gap.", "At a charge of 0, it has 2 Cu at 2.56 to 2.59 Å and 2 In at 2.79 Å, where S had 2 Cu at 2.32 Å and 2 In at 2.53 Å."], "on_the_method": {"known_error": "This sort of defect wasn't checked systematically, but donors' levels deeper than 0.1 eV were 0.3 eV from measured ones on average, and anion vacancies' 0.5 eV."}}, "run_times": {"this_property": ["Our DFT code, r²SCAN single point (8 atoms, 48 k-points): 7 s on 4 vCPUs (Intel Xeon 6975P-C).", "Our DFT code, HSE06 single point (8 atoms, 75 k-points): 71 s on 16 vCPUs (AMD EPYC).", "Our DFT code, r²SCAN single point with band energies (8 atoms, 5×5×5 k-mesh, bands at 4 k-points): 12 s on 4 vCPUs (AMD EPYC).", "Our DFT code, r²SCAN DFPT permittivity and Born charges with their ground state (8 atoms, 48 k-points): 5.6 min on 4 vCPUs (Intel Xeon 6975P-C).", "Our DFT code, r²SCAN DFPT Γ-point phonons with their ground state (8 atoms, 48 k-points): 58 min on 4 vCPUs (Intel Xeon 6975P-C).", "pydefect, finite-size charge corrections, 12 runs: 2 to 3 s each on 4 vCPUs (Intel Xeon), summing to 28 s.", "Its runs, timed or not, include those on the perfect crystal, and the semilocal search for the defect's structures."]}}